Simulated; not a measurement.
{"formula": "C7H7CaNO6", "space_group": "C2/c", "property": "Seebeck coefficient against doping and temperature", "of": {"carriers": "electrons"}, "method": {"name": "Boltzmann equation at a constant relaxation time, on HSE06's bands with spin–orbit coupling, as our own script fitted them to its levels and r²SCAN's", "program": "The DFT code and BoltzTraP2 26.3.1", "known_error": "In our only tests with gaps over 1 eV in r²SCAN, on three oxides and TiCoSb, whose gaps reach 2.2 eV, it fell short of all 14 measured coefficients, typically by a third."}, "notes": ["BoltzTraP2 interpolated the bands from 268 k-points that symmetry leaves distinct, and misses further points near the edges by about 2 meV.", "Each mass is that of one parabolic band with as many electrons and the same conductivity or Seebeck coefficient.", "The values without an axis are for grains of all orientations side by side. In so low a symmetry the axes are the conductivity's principal ones, which are found anew at each doping and temperature.", "While one sign of carrier conducts, the coefficient depends on how the relaxation time changes with energy, and not on its length. The second set of values has scattering in proportion to the density of states, which in doped crystals missed measurements by more, nearly always falling short, and sometimes had the wrong sign.", "Doping only moves the Fermi level in the static crystal's bands, which is crude at 10²¹ per cm³. Phonon drag and polarons are left out, and whether the crystal can be so doped or so heated isn't calculated.", "The remaining notes are on the crystal's structure and ground state.", "The gap in r²SCAN+rVV10 is typically 20 to 30% too narrow, by our tests."], "caution": "Some of these results are doubtful; see the notes after them.", "values": {"seebeck_coefficient_microvolt_per_K": null}, "structure": {"cell": {"a": 10.224, "b": 12.604, "c": 7.235, "beta": 107.01}, "sites": [["Ca", "4e", 0, 0.1556, 0.25], ["C", "4e", 0, 0.5749, 0.25], ["C", "8f", 0.1075, 0.4084, 0.2322], ["C", "8f", 0.1146, 0.4813, 0.7382], ["C", "8f", 0.2446, 0.4286, 0.7324], ["O", "8f", 0.0657, 0.1745, 0.5824], ["O", "8f", 0.1553, 0.0128, 0.2698], ["O", "8f", 0.248, 0.1713, 0.2683], ["N", "4e", 0, 0.3537, 0.25], ["H", "4e", 0, 0.661, 0.25], ["H", "8f", 0.0951, 0.1115, 0.6629], ["H", "8f", 0.1281, 0.2321, 0.6432], ["H", "8f", 0.1913, 0.3622, 0.2118]], "relaxed_in": "r²SCAN+rVV10", "starting_structure": "a measured one from the Crystallography Open Database"}, "ground_state": {"method": "r²SCAN+rVV10", "program": "dft", "energy_above_hull_meV_per_atom": 149, "magnetic_order": "none"}, "notes_on_the_results": {"notes": ["The fit to HSE06's levels misses by more than our check allows. So the figures are only a guide, and aren't counted as this crystal's values.", "The bands are r²SCAN's, corrected by a fit to HSE06's own levels at 60 k-points. Near the edges the fit misses a point that is left out of it by about 33 meV, on average.", "The bands have a gap of 5.00 eV, against a gap of 3.90 eV in r²SCAN with spin–orbit coupling.", "Within 0.3 eV of their bottom, the conduction bands have minima at a point near k = (0.71, 0, −0.53) (2 valleys) and at the zone-boundary point k = (0, 1, 0) (one valley, 0.18 eV higher). Here k is in the reciprocal axes of the conventional cell. Near the valence band's top the fit misses one of HSE06's own levels by 109 meV. Valleys with a barrier of under 15 meV between them count as one.", "The highest power factor is sought among the dopings of 10¹⁷ to 10²¹ per cm³ that give the coefficient the carriers' own sign, and leave the Fermi level within 0.5 eV of the gap. At 900 K it is still rising at one of those limits.", "The remaining notes are on the crystal's structure and ground state.", "Its volume ends 5% smaller than in the measured structure from which it began. The calculation leaves out thermal and zero-point expansion.", "The crystal's relaxation began in space group Cc with 44 atoms in the primitive cell, and ended within 0.03 Å of the higher symmetry of space group C2/c."]}, "run_times": {"this_property": ["r²SCAN single point (44 atoms, 24 k-points): 23 s on 4 vCPUs (AMD EPYC).", "r²SCAN single point (44 atoms, 96 k-points): 23 s on 16 vCPUs (AMD EPYC).", "r²SCAN single point with band energies, 3 runs (44 atoms, 24 k-points): from 12 s (bands at 10 k-points) to 27 s (bands at 61 k-points) on 16 vCPUs (AMD EPYC), summing to 58 s.", "r²SCAN+SOC single point with band energies, 7 runs (44 atoms, 24 k-points): from 38 s (bands at 6 k-points) to 3.6 min (bands at 59 k-points) on 16 vCPUs, summing to 14 min.", "Gaussian-process model of a hybrid's correction to the bands, 5 runs: 1 to 3 s each on 4 vCPUs (AMD EPYC), summing to 9 s.", "HSE06+SOC single point with band energies, 8 runs (44 atoms, 12 k-points, light settings): from 2.5 min to 4.5 min (both of those: bands at 6 k-points) on 32 vCPUs, summing to 26 min.", "BoltzTraP2, band interpolation and Boltzmann transport (44 atoms, 22 bands, 268 irreducible k-points): 4 s on 4 vCPUs (AMD EPYC).", "BoltzTraP2, band interpolation and search for valleys (44 atoms, 22 bands, 268 irreducible k-points): 2 s on 4 vCPUs (AMD EPYC).", "Together these used 18 vCPU-hours."]}}